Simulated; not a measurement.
{"formula": "Sr3Be2O5", "space_group": "P2_1/c", "property": "refractive index and optical absorption", "method": {"name": "r²SCAN by independent particles, moved to HSE06's gap, without excitons, local fields, phonons or spin–orbit coupling", "program": "dft", "known_error": "In our tests on 54 crystals with direct gaps over 1.2 eV, it missed the refractive index measured below the gap by 3% on average, while Abbe numbers were about a quarter too high, and absorption near the edge was often only half the measured."}, "notes": ["The onsets rest on HSE06's gap, which is too narrow in such oxides, and leave out excitons, which lower a real edge and so take back some of that error: little of it in MgO, and more than all of it in cubic Li₂O.", "The remaining notes are on the crystal's structure and ground state.", "The gap in r²SCAN is typically 20 to 30% too narrow, by our tests."], "values": {"refractive_index_at_long_wavelengths": 1.75, "electronic_permittivity": 3.05, "refractive_index_at_589_nm": 1.77, "birefringence_at_long_wavelengths": 0.006, "birefringence_at_589_nm": 0.009, "abbe_number": 49, "onset_of_direct_absorption_at_1_per_μm_eV": 5.72, "onset_above_band_gap_eV": 0.27, "onset_of_direct_absorption_at_10_per_μm_eV": 6.6, "direct_absorption_at_589_nm_per_μm": 0, "efficiency_of_an_ideal_solar_cell_0.5_μm_thick_by_direct_absorption_percent": 0.0}, "structure": {"cell": {"a": 3.715, "b": 9.599, "c": 7.902, "beta": 99.15}, "sites": [["Sr", "2a", 0, 0, 0], ["Sr", "4e", 0.4299, 0.1811, 0.6572], ["Be", "4e", 0.131, 0.6066, 0.1447], ["O", "2c", 0, 0, 0.5], ["O", "4e", 0.0087, 0.7396, 0.6217], ["O", "4e", 0.422, 0.5599, 0.2961]], "relaxed_in": "r²SCAN", "starting_structure": "a calculated one from the Open Quantum Materials Database"}, "ground_state": {"method": "r²SCAN", "program": "dft", "energy_above_hull_meV_per_atom": 3, "magnetic_order": "none"}, "notes_on_the_results": {"notes": ["Every transition is moved up by 0.95 eV, which makes the least direct gap 5.52 eV, as in HSE06. The band gap in HSE06 is 5.45 eV, and without phonons nothing is absorbed between the two.", "The transition across r²SCAN's least direct gap, at Γ, is weak: its Kane energy 2|p|²/m is 0.70 eV, as a mean over polarisations. The first transition at that point whose mean Kane energy is 1 eV or more lies 0.17 eV higher.", "Some polarisation reaches 1 per μm at 5.59 eV, and at 5.80 eV all of them do, a spread of 0.21 eV. The first polarisation lies along b and the last at 29° from c, 90° apart.", "Up to 13 eV, the mean ε₂, smoothed, has a peak of 4.2 at 9.1 eV."]}, "run_times": {"this_property": ["HSE06 single point with band energies (20 atoms, 20 k-points, bands at 6 k-points): 17 s on 16 vCPUs (AMD EPYC).", "r²SCAN single point with independent-particle optics, 2 runs (20 atoms, 72 k-points): 22 s (1 k-point for the optics, 68 empty bands) and 9.2 min (90 empty bands) on 4 vCPUs (AMD EPYC).", "Together these used 43 vCPU-minutes."]}}